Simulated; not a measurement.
{"formula": "Pd5IrTe12", "space_group": "C2/m", "property": "Mössbauer parameters", "of": {"nucleus": "193Ir"}, "method": {"name": "r²SCAN+rVV10", "program": "dft", "known_error": "These runs use's own PAW data, which differ from the ground state's."}, "notes": ["Spin–orbit coupling is left out, which can move the gradients at and beside Ir and Te. In our tests it moved some heavy elements' by next to nothing, and Bi's in Bi₂Se₃ by over half."], "structure": {"cell": {"a": 6.933, "b": 12.01, "c": 11.294, "beta": 101.55}, "sites": [["Pd", "2a", 0, 0, 0], ["Pd", "4g", 0, 0.3335, 0], ["Pd", "4h", 0, 0.1667, 0.5], ["Ir", "2d", 0, 0.5, 0.5], ["Te", "4i", 0.1313, 0, 0.3773], ["Te", "4i", 0.2933, 0, 0.8736], ["Te", "8j", 0.1247, 0.3357, 0.3774], ["Te", "8j", 0.208, 0.1661, 0.1255]], "relaxed_in": "r²SCAN+rVV10", "starting_structure": "a calculated one from the Alexandria database"}, "values": {"sites": {"Ir": {"isomer_shift_mm_per_s": -0.63, "quadrupole_splitting_mm_per_s": 1.67, "Vzz_1e21_V_per_m2": 10.9, "asymmetry": 0.03, "Vzz_axis": "at 59° to its shortest bond (to Te)"}}}, "ground_state": {"method": "r²SCAN+rVV10", "program": "dft", "energy_above_hull_meV_per_atom": 32, "magnetic_order": "none"}, "notes_on_the_results": {"notes": ["The parameters are for atoms at rest. Velocities are for the γ ray of 73 keV. The splitting has the sign of eQVzz, for the ground level's tabulated quadrupole moment Q of +751 mb (Stone, IAEA, INDC(NDS)-0833, 2021).", "By Löwdin's projections in the DFT code, Ir's d orbitals hold 8.13 electrons, and dxy + dx²−y² − (dxz + dyz)/2 − dz² is −0.01, with z along the axis of Vzz. These counts move charge from anions to cations, so they compare only between sites with like neighbours, and to about 0.03 electron. A positive imbalance makes Vzz more positive, but uneven p orbitals, which aren't counted, often outweigh it.", "The isomer shift is against Ir metal, from the density at the nucleus by a straight line that is fitted to the measured shifts of 7 sites. So few sites make the known error itself unsure, and five of them are complex ions, which we calculated in salts of our own choice."]}, "run_times": {"this_property": ["r²SCAN+rVV10 single point with electric field gradients (18 atoms, 432 k-points): 2.3 min on 16 vCPUs (Intel Xeon).", "r²SCAN+rVV10 single point with electric field gradients on a coarser k-mesh as a check (18 atoms, 196 k-points): 3.8 min on 4 vCPUs (Intel Xeon).", "r²SCAN+rVV10 single point (18 atoms, 192 k-points): 21 s on 16 vCPUs (AMD EPYC).", "Together these used 58 vCPU-minutes."]}}